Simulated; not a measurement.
{"formula": "Cu5AgZn2", "space_group": "Amm2", "property": "Bader charges", "method": {"name": "r²SCAN, with Bader's analysis of the density", "program": "our DFT code", "known_error": "In our tests on over 100 crystals, our DFT code's and VASP's mean charges of an element differed by 0.01 e in the median, and by about 0.3 e at most, in perchlorates, where our DFT code's match a calculation with all the electrons."}, "notes": ["A Bader charge is not an oxidation state: in a salt it's usually smaller, and in an alloy it also counts how the atoms share the space.", "Our own script averages the atoms' charges, and gives any maximum of the density on a bond between two like atoms of a non-metal or metalloid to those atoms.", "Electrons between the atoms, as in an electride, count as an atom's unless the density has a maximum there."], "values": {"mean_charges_e": {"Cu": -0.05, "Ag": -0.27, "Zn": 0.26}, "mean_basin_volumes_Å3": {"Cu": 12.3, "Ag": 15.7, "Zn": 12.0}}, "structure": {"cell": {"a": 4.256, "b": 5.232, "c": 9.117}, "sites": [["Cu", "2a", 0, 0, 0], ["Cu", "4d", 0, 0.2431, 0.2554], ["Cu", "4e", 0.5, 0.2465, 0.9173], ["Ag", "2b", 0.5, 0, 0.6678], ["Zn", "2a", 0, 0, 0.4948], ["Zn", "2b", 0.5, 0, 0.1671]], "relaxed_in": "r²SCAN", "starting_structure": "a calculated one from the Open Quantum Materials Database"}, "ground_state": {"method": "r²SCAN", "program": "our DFT code", "energy_above_hull_meV_per_atom": 54, "magnetic_order": "none"}, "run_times": {"this_property": ["Our DFT code, r²SCAN single point with Bader charges (8 atoms, 864 k-points): 65 s on 4 vCPUs (AMD EPYC)."]}}